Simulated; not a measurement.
{"formula": "K2FePu3O12", "space_group": "C2/m", "property": "effective masses", "method": {"name": "r²SCAN without spin–orbit coupling or phonons, as the bare bands' conductivity masses, averaged over each edge's carriers at 300 K", "program": "The DFT code and BoltzTraP2 26.3.1"}, "notes": ["A carrier's mass is the harmonic mean over directions.", "The distance to the next band is the least at one k-point, among the states within 0.1 eV of the edge.", "A density-of-states mass is that of one band with both spins which would hold as many carriers.", "The moments are held in their order, which a real crystal may have lost at 300 K. Another order, even of nearly the same energy, can halve or double a heavy mass.", "In reality an actinide's 5f bands are much changed by spin–orbit coupling and by correlation, which are left out, so the figures for any edge that is made of them are only a rough guide.", "Coordinates of k are in the reciprocal axes of the conventional cell.", "The remaining notes are on the crystal's structure and ground state.", "A partly filled 5f shell has several states in r²SCAN, and a calculation can end in one that is up to 0.1 eV per atom above the lowest, with another gap and another ranking of the magnetic orders. An order of the 5f electrons can distort a crystal far more here than it really does: in our tests it strained a cubic one by 3.5%.", "r²SCAN puts the filled 5f levels of plutonium too high and the empty ones too low, so the real gap may be much wider than r²SCAN's, as it was by 1.5 to 2 eV in our tests of three dioxides.", "With spin–orbit coupling a gap in r²SCAN is usually too narrow, so it needn't be nearer the real one than the gap without.", "r²SCAN can choose the wrong magnetic order, or give one to a crystal that really has none."], "caution": "Some of these results are doubtful; see the notes after them.", "values": {"electron_mass_mₑ": 6.2, "electron_masses_by_direction_mₑ": {"at 19° from the normal to the ab plane": 3.9, "along b": 6.3, "at 19° from a": 15}, "electron_density_of_states_mass_mₑ": 5.1, "effective_density_of_conduction_states_at_300_K_per_cm3": 2.9e+20, "conduction_bottom_at": "Γ", "distance_to_the_next_conduction_band_of_its_spin_eV": 0.0, "distance_to_the_conduction_bottom_of_the_other_spin_eV": 0.1, "hole_mass_mₑ": 4.9, "hole_masses_by_direction_mₑ": {"at 15° from [101]": 3.0, "along b": 6.7, "at 17° from [10−1]": 8.4}, "hole_density_of_states_mass_mₑ": 5.1, "effective_density_of_valence_states_at_300_K_per_cm3": 2.9e+20, "valence_top_at": "near k = (1, 0.29, −0.5)", "distance_to_the_next_valence_band_of_its_spin_eV": 0.09, "distance_to_the_valence_top_of_the_other_spin_eV": 0.74}, "structure": {"cell": {"a": 12.44, "b": 7.781, "c": 7.427, "beta": 121.15}, "sites": [["K", "4i", 0.3191, 0, 0.4993], ["Fe", "2a", 0, 0, 0], ["Pu", "2c", 0, 0, 0.5], ["Pu", "4e", 0.25, 0.25, 0], ["O", "4i", 0.0539, 0, 0.2905], ["O", "4i", 0.3228, 0, 0.0808], ["O", "8j", 0.1283, 0.1823, 0.6615], ["O", "8j", 0.1293, 0.1824, 0.0665]], "relaxed_in": "r²SCAN", "starting_structure": "a calculated one from the Alexandria database"}, "ground_state": {"method": "r²SCAN", "program": "dft", "energy_above_hull_meV_per_atom": 110, "magnetic_order": "ferromagnetic"}, "notes_on_the_results": {"notes": ["HSE06 puts the conduction bottom at zone-boundary point k = (1, 0, −0.5), so the electrons' masses may differ from these.", "HSE06 puts the valence top at zone-boundary point k = (1, 0, −0.5), so the holes' masses may differ from these.", "The gap of these bands, 0.81 eV, is well under HSE06's, 2.07, so their edges may be other states than the real ones, or have other shapes.", "The remaining notes are on the crystal's structure and ground state.", "The crystal's relaxation began in space group R-3m with 18 atoms in the primitive cell, and didn't keep that symmetry.", "The ground state's moments on plutonium are the spins alone, without the orbital moments that spin–orbit coupling brings. The real moments on plutonium, and their order, may be quite different, or they may vanish."], "on_the_method": {"known_error": "We have no test on magnets or on bands as narrow as its electrons' and holes', whose masses depend strongly on the functional, and whose real carriers often hop as small polarons."}}, "run_times": {"this_property": ["r²SCAN single point with band energies, 5 runs (18 atoms, 5×5×5 k-mesh, spin-polarised): from 66 s (bands at 55 k-points) to 2.1 min (bands at 320 k-points) on 16 vCPUs (Intel Xeon), summing to 8.1 min.", "BoltzTraP2, band interpolation and Boltzmann transport (18 atoms, 13 bands, 368 irreducible k-points): 11 s on 4 vCPUs (AMD EPYC).", "Together these used 2.2 vCPU-hours."]}}